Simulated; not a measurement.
{"formula": "Ba(BF4)2", "space_group": "C2/m", "property": "quasiparticle band gap", "method": {"name": "G₀W₀ from r²SCAN, without phonons or spin–orbit coupling, but for the values that name the coupling", "program": "dft", "known_error": "In our tests on 11 crystals to which it gave over 7 eV, G₀W₀ from r²SCAN missed the measured band gap by 0.45 eV on average and by up to 0.9, and was too wide in all five oxides and too narrow in three of four fluorides."}, "notes": ["For the gap with spin–orbit coupling, each band edge is moved as the coupling moves it in r²SCAN.", "Excitons absorb light below this gap: in our calculations on halides by 0.1 eV in a network with a narrow gap, as in PbI₂, and by 0.5 to 2.3 eV where the gap is wide or the complexes are separate, as in NaCl, LiF and Cs₂TiBr₆.", "The DFT code gives the quasiparticle levels, and our own scripts extrapolate them in plane waves and k-points and interpolate them onto a denser mesh of k-points.", "Coordinates of k are in the reciprocal axes of the conventional cell."], "caution": "Some of these results are doubtful; see the notes after them.", "structure": {"cell": {"a": 12.531, "b": 5.024, "c": 4.746, "beta": 111.95}, "sites": [["Ba", "2a", 0, 0, 0], ["B", "4i", 0.3481, 0, 0.2873], ["F", "4i", 0.2293, 0, 0.1421], ["F", "4i", 0.4004, 0, 0.0686], ["F", "8j", 0.1153, 0.2711, 0.5345]], "relaxed_in": "r²SCAN", "starting_structure": "a measured one from the Crystallography Open Database"}, "values": {"band_gap_eV": 13.59, "gap_type": "indirect, but nearly direct", "valence_top_at": "zone-boundary point k = (0, 0, 0.5)", "conduction_bottom_at": "Γ", "least_direct_gap_eV": 13.6, "least_direct_gap_at": "Γ", "numerical_error_eV": 0.17, "quasiparticle_weight_at_valence_top": 0.84, "quasiparticle_weight_at_conduction_bottom": 0.9, "gap_between_the_same_states_in_r²SCAN_eV": 9.17, "gap_between_the_same_states_with_bare_exchange_eV": 21.1, "band_gap_with_spin_orbit_eV": 13.59, "least_direct_gap_with_spin_orbit_eV": 13.6}, "ground_state": {"method": "r²SCAN", "program": "dft", "energy_above_hull_meV_per_atom": 0, "band_gap_eV": 9.16, "magnetic_order": "none"}, "notes_on_the_results": {"notes": ["Other k-points, in another valley or along a flat band, lie so near an edge in energy that whether the gap is direct is too close to tell. Taken at face value, the valence band is about as high at a point near k = (0.33, 0, −0.33) as at the zone-boundary point k = (0, 0, 0.5).", "On 48 k-points, with the screening and the empty bands cut off at 100 eV, G₀W₀'s gap is an unconverged 12.84 eV. Extrapolating the mesh, from 16 and 48 points, changes that by 0.00 eV. Extrapolating the basis, by runs with harder PAW files and cutoffs of up to 260 eV on a coarser mesh, and by a remainder that is fitted to higher cutoffs in small cells, changes it by +0.75 eV. The numerical error is about ±0.17 eV, mostly from the basis.", "Leaving out phonons usually makes so wide a gap wider than the real one, but G₀W₀ itself can fall short here, and the two errors then partly cancel: against measured gaps with the phonons' narrowing removed, G₀W₀ from r²SCAN was 0.3 eV too narrow in MgO and 0.9 in LiF.", "Spin–orbit coupling changes r²SCAN's gap by under 0.02 eV."]}, "run_times": {"this_property": ["G₀W₀@r²SCAN quasiparticle energies with their ground state, 4 runs (11 atoms): from 8 s (8 k-points, 351 bands, 100 eV screening cutoff) to 30 s (8 k-points, 703 bands, 165 eV screening cutoff) on 4 vCPUs (AMD EPYC), summing to 67 s.", "G₀W₀@r²SCAN quasiparticle energies with their ground state, 2 runs (11 atoms): 16 s (48 k-points, 351 bands, 100 eV screening cutoff) and 24 s (8 k-points, 1,355 bands, 260 eV screening cutoff) on 16 vCPUs (AMD EPYC).", "r²SCAN single point with band energies, 2 runs (11 atoms, 64 k-points): 7 s (bands at 12 k-points) and 7 s (bands at 1 k-point) on 4 vCPUs (AMD EPYC).", "r²SCAN+SOC single point with band energies (11 atoms, 64 k-points, with a search for the band edges over many further k-points): 9 s on 16 vCPUs (AMD EPYC).", "Together these used 18 vCPU-minutes."]}}